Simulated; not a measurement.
{"formula": "CsB7O10(OH)2", "space_group": "C2/c", "property": "spin–orbit splittings at the band edges", "method": {"name": "r²SCAN with spin–orbit coupling", "program": "dft", "known_error": "In our tests on 11 semiconductors with no atom heavier than tellurium, r²SCAN's split-off energies were typically 5% under the measured ones (in Carrier and Wei, arXiv:cond-mat/0403409), while its gaps are usually too narrow, and its spin splittings have had only one test against measurement (Sakano et al., arXiv:1205.3005)."}, "notes": ["The bands, and so the gap, were made self-consistent with spin–orbit coupling, with no atom moved.", "The crystal has an inversion, which with time reversal keeps every level twofold, so no band's spins are split.", "Coordinates of k are in the reciprocal axes of the conventional cell.", "The remaining notes are on the crystal's structure and ground state.", "The gap in r²SCAN is typically 20 to 30% too narrow, by our tests."], "structure": {"cell": {"a": 9.111, "b": 9.582, "c": 11.967, "beta": 97.97}, "sites": [["Cs", "4e", 0, 0.1874, 0.25], ["H", "8f", 0.1438, 0.4619, 0.8083], ["B", "4e", 0, 0.7785, 0.25], ["B", "8f", 0.078, 0.1631, 0.9485], ["B", "8f", 0.1096, 0.3359, 0.5952], ["B", "8f", 0.2241, 0.4976, 0.4659], ["O", "8f", 0.0136, 0.2648, 0.5155], ["O", "8f", 0.0767, 0.134, 0.8389], ["O", "8f", 0.1109, 0.3135, 0.7069], ["O", "8f", 0.1321, 0.4718, 0.3686], ["O", "8f", 0.1665, 0.0967, 0.0351], ["O", "8f", 0.212, 0.4269, 0.5632]], "relaxed_in": "r²SCAN", "starting_structure": "a measured one from the Crystallography Open Database"}, "values": {"r²SCAN_gap_without_the_coupling_eV": 6.56, "r²SCAN_gap_with_the_coupling_eV": 6.56, "valence_top_at": "near k = (0, 0.33, 0)", "conduction_bottom_at": "Γ", "valence_spin_splitting_meV": 0, "valence_spin_splitting_coefficient_α_eV_Å": 0, "conduction_spin_splitting_meV": 0, "conduction_spin_splitting_coefficient_α_eV_Å": 0}, "ground_state": {"method": "r²SCAN", "program": "dft", "energy_above_hull_meV_per_atom": 0, "magnetic_order": "none"}, "notes_on_the_results": {"notes": ["Without the coupling, neither edge is a threefold level that lies clear of the other bands, so no split-off energy is given."]}, "run_times": {"this_property": ["r²SCAN+SOC single point with band energies (44 atoms, 18 k-points, with a search for the band edges over many further k-points): 30 s on 16 vCPUs (AMD EPYC)."]}}